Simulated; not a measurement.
{"formula": "BaWO4", "space_group": "P2_1/m", "property": "refractive index and optical absorption", "method": {"name": "r²SCAN by independent particles, moved to HSE06's gap, without excitons, local fields, phonons or spin–orbit coupling", "program": "dft", "known_error": "In our tests on 54 crystals with direct gaps over 1.2 eV, it missed the refractive index measured below the gap by 3% on average, while Abbe numbers were about a quarter too high, and absorption near the edge was often only half the measured."}, "notes": ["If p, d or f levels of W form a band edge, spin–orbit coupling mixes them, which can brighten a weak or forbidden transition, though not one that parity forbids, and can shrink the spread between polarisations.", "The onsets share the error of HSE06's gap. In our tests on 25 oxides of early transition metals to which it gave 2 to 4 eV, HSE06 missed the measured gap, mostly an edge of absorption, by 0.4 eV on average, and was usually too wide.", "The remaining notes are on the crystal's structure and ground state.", "The gap in r²SCAN is typically 20 to 30% too narrow, by our tests."], "caution": "Some of these results are doubtful; see the notes after them.", "values": {"refractive_index_at_long_wavelengths": 2.08, "electronic_permittivity": 4.31, "refractive_index_at_589_nm": 2.13, "refractive_index_at_589_nm_by_polarisation": {"perpendicular to the bc plane": 2.03, "along c": 2.16, "along b": 2.2}, "birefringence_at_long_wavelengths": 0.152, "birefringence_at_589_nm": 0.174, "abbe_number": 26, "onset_of_direct_absorption_at_1_per_μm_eV": 4.23, "onset_above_band_gap_eV": 0.33, "onset_of_direct_absorption_at_10_per_μm_eV": 4.9, "direct_absorption_at_589_nm_per_μm": 0, "efficiency_of_an_ideal_solar_cell_0.5_μm_thick_by_direct_absorption_percent": 0.0}, "measured": ["Measured on BaWO4 (tetragonal, I41/a): refractive index 1.84 (at 1064 nm).", "Measured on BaWO4 (tetragonal, I41/a): refractive index 1.8405 (single crystal, at 589 nm, along c, 298 K).", "Measured on BaWO4 (tetragonal, I41/a): refractive index 1.8426 (single crystal, at 589 nm, in the basal plane, 298 K).", "Measured on BaWO4 (I41/a): refractive index 1.84."], "structure": {"cell": {"a": 4.336, "b": 5.689, "c": 7.541, "beta": 105.26}, "sites": [["Ba", "2e", 0.3186, 0.25, 0.6908], ["W", "2e", 0.1696, 0.25, 0.1836], ["O", "2a", 0, 0, 0], ["O", "2e", 0.5718, 0.25, 0.167], ["O", "4f", 0.1888, 0.0237, 0.3563]], "relaxed_in": "r²SCAN", "starting_structure": "a calculated one from the Materials Project"}, "ground_state": {"method": "r²SCAN", "program": "dft", "energy_above_hull_meV_per_atom": 85, "magnetic_order": "none"}, "notes_on_the_results": {"notes": ["Every transition is moved up by 0.99 eV, which makes the least direct gap 3.90 eV, as in HSE06. That is also its band gap.", "The transition across r²SCAN's least direct gap, at Γ, is forbidden or nearly so: its Kane energy 2|p|²/m is under 0.01 eV. The first transition at that point whose mean Kane energy is 1 eV or more lies 0.68 eV higher.", "Direct absorption that is under 1 per μm, but can still matter in a thick piece, begins at the least direct gap of 3.90 eV.", "Some polarisation reaches 1 per μm at 4.14 eV, and at 5.08 eV all of them do, a spread of 0.94 eV. The first polarisation lies along b and the last along a, 90° apart. In between, the strongest absorption falls back to 1.5 per μm, at 4.55 eV.", "Up to 11 eV, the mean ε₂, smoothed, has peaks of 7.8 at 5.9 eV, 5.3 at 6.7 eV and 5.5 at 9.9 eV.", "Spin–orbit coupling, which is left out, narrows the least direct gap by 0.07 eV, and may move the onsets by as much.", "The remaining notes are on the crystal's structure and ground state.", "The crystal lies 85 meV per atom above another structure of this formula, one from the Materials Project in space group I4_1/a."]}, "run_times": {"this_property": ["HSE06 single point with band energies (12 atoms, 48 k-points, bands at 4 k-points): 25 s on 16 vCPUs (AMD EPYC).", "r²SCAN single point with independent-particle optics, 2 runs (12 atoms, 90 k-points): 15 s (1 k-point for the optics, 40 empty bands) and 6.7 min (59 empty bands) on 4 vCPUs (AMD EPYC).", "Together these used 35 vCPU-minutes."]}}